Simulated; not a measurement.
{"film": "amorphous In–Zn oxide (In:Zn = 1:5)", "defect": "one added F", "series": "Added F atoms in amorphous In–Zn oxide (In:Zn = 1:5), from site to site", "method": "Plane-wave PAW DFT in our DFT code, at the one k-point (¼, ¼, ¼) and at the film's own fixed lattice. r²SCAN found the structures, with the middle of a smooth cutoff at 330 eV in the searches and then at 540 eV. HSE06, DD-PBE0 and HISS are single points at those structures, at 510 eV. DD-PBE0 has 1/ε∞ = 0.253 of exact exchange, by the film's calculated ε∞, and HISS is a double range-separated hybrid. An even number of electrons was relaxed without spin, and then tested for a lower magnetic state in r²SCAN, but not in the hybrids. \"HSE06, relaxed\" is no single point, but has each structure converged again in HSE06. At each charge DFT relaxed starting structures about the site. Where a first round of those gave a form of the wanted sort, with an even number of electrons, a learned potential proposed more. The lowest form of that sort was taken, which needn't be the lowest in the cell. Where hops were searched, it then settled, step by step, into any lower minimum that it reaches with its charge kept, either over less than 0.2 eV or, if that minimum is no hop away, by a way no higher than its lowest hop. The film wasn't annealed about it. Only the ion F⁻ was searched, between the film's atoms or in the place of an O that it pushes out. The first starts lay within about 3.5 Å of the chosen O, and were followed wherever they relaxed to. A formation energy has the Fermi level at the same method's conduction edge, counts F from ½F₂ at rest, and has Kumagai and Oba's correction for a charge's images. The edges are from a 2×2×2 mesh through Γ. Electrons that spread over more than a quarter of the atoms are the band's, and give no value. Atoms' charges and spins, lengths and harmonic wavenumbers are r²SCAN's, the last with all but the defect's own atoms held. A free energy adds the ideal gases, those atoms' modes and an O₂'s spin states, less the chosen O's three modes for each O of the film that those atoms include or replace, and no other change in the film's vibrations or edges. To see whether the glass itself had relaxed, each of r²SCAN's forms was undone and relaxed, which can miss a gain. A form one hop away wasn't, and may include one. It's the end of a hop that was recorded, and others may end lower. In, Ga and Zn count as bonded to O, F or N within 2.65, 2.35 and 2.5 Å, and to Cl within 0.35 more. Two anions are bonded within 2.1 Å, or 2.3 with Cl. A metal's count of O leaves out an added O₂. Its bond to O is broken or made if it passes that length by 0.15 Å on both sides. Coordinates are in Å from the middle of the defect's anions, or from the O that has most of a lone hole, as are a form's distances to the chosen site and to other forms. The film's change leaves out any atom that is added or taken out, with its bonds.", "film's_making": "The film is modelled by 6 cubic, periodic and stoichiometric cells of 150 atoms, with no surface and no hydrogen of their own. A learned potential cooled each from a melt, at 30 K/ps from 1,900 to 700 K, at no pressure. Most compositions were cooled more slowly, but those like this one then tend to crystallise. 2 more of this film's cells were dropped for beginning to crystallise. r²SCAN relaxed the cells to zero pressure, though a cube keeps a shear stress of about 1 GPa, and aged them: it put a vacancy (neutral, and +2) or a proton at each O, or a hydride beside each metal atom, relaxed, undid that and relaxed again, and kept any form that was over 0.04 eV lower with no O–O or metal–metal bond. A wider search can still find lower ones. A sputtered or ALD film isn't made so, and its structure may differ.", "known_errors": "At 30 sites of ten such defects in three compositions, r²SCAN's search was repeated with up to twice the starts and other random shakes. Of their 55 forms, 51 kept their energy within 0.05 eV. The other four differed by 0.3 to 0.5 eV (20 to 35% of r²SCAN's mean gap), two each way, so a search can miss a lower form. In cells four times as large, relaxed again in r²SCAN at the lower cutoff and with no new search, 55 formation energies moved by 0.13 eV, and 39 levels by 0.12 (root mean squares; both about 9% of that gap). Those of charged added O, of two holes and of two trapped electrons moved by up to 0.5. At the same structures, 16 r²SCAN levels differed in VASP by 0.04 eV, and 47 formation energies by 0.08 (root mean squares; 3 and 6% of that gap).", "lab_check": "No energy or level of this defect in an amorphous film was compared with a measurement, so those and their trends with composition are unchecked. In crystals, the enthalpies of making ZnF₂ and GaF₃ from their metals' oxides and F₂, with O₂ given off, were compared with measured ones, at 298 K and with r²SCAN's harmonic modes. HSE06's were 2.5% off (0.05 eV for each F; a root mean square), within our bar of 0.2 eV, r²SCAN's and DD-PBE0's 3%, and HISS's 6%. HSE06's gap of amorphous InGaZnO₄ is 21% under measured ones, and DD-PBE0's and HISS's are 8 to 9% over.", "cell": {"atoms": "In12 Zn60 O78", "side_Å": 12.22, "film's_density_g/cm³": 5.92}, "site": "cell 6, site 120, an O that was chosen at random, apart from its cell's others", "cell's_gap_eV": {"r²SCAN": 0.99, "HSE06": 2.12, "DD-PBE0": 2.84, "HISS": 3.03, "HSE06, relaxed": 2.14}, "calculated_static_permittivity_in_the_correction": 12.1, "charges": [{"charge": "−1", "starting_structures": "54", "it_is": "a fluoride ion", "its_anions": [{"atom": "F", "its_metals_(and_how_many_O_each_has)": "Zn at 2.06 Å (3 O), Zn at 2.07 Å (3 O), Zn at 2.08 Å (4 O)", "Bader_charge_e": -0.81}], "from_the_chosen_site_Å": 4.95, "film's_change": {"furthest_move": "O by 1.45 Å", "move_over_0.5_Å": "3 O and 2 Zn", "bonds_broken": "1 In–O and 4 Zn–O", "bonds_made": "1 In–O and 3 Zn–O"}, "atoms_within_3.5_Å_xyz": "F 0.00 0.00 0.00; Zn -1.35 -1.07 1.13; Zn -0.10 1.47 1.46; Zn 0.69 -0.84 -1.77; O -1.24 -0.75 -2.31; O -0.51 -0.13 2.72; O 2.18 0.51 -1.62; Zn 2.69 0.61 0.36; O -1.51 2.39 0.66; O 2.37 -1.03 1.44; O -0.51 -2.74 1.03; O 1.75 1.60 1.84; O -3.04 -0.31 0.64; O 1.44 -2.58 -1.29; Zn 1.61 -2.72 0.80; Zn 1.46 -0.14 2.94; Zn -1.52 2.83 -1.28", "its_own_atoms'_wavenumbers_cm⁻¹": [378, 279, 176], "formation_energy_eV": {"r²SCAN": -3.29, "HSE06": -3.3, "DD-PBE0": -3.63, "HISS": -4.06, "HSE06, relaxed": -3.31}, "of_which_the_images'_correction_in_r²SCAN_eV": 0.11, "to_add_for_a_free_energy_eV": {"against": "1 bar of F₂", "100 °C": 0.32}}], "note_on_the_runs": "A run of rough relaxations has up to four, with the time of all and the steps of the longest.", "run_times": ["rough r²SCAN relaxations of a search, in our DFT code, 16 runs (150 to 151 atoms): 75 to 1,701 s each on 4 vCPUs (AMD EPYC, Intel Xeon).", "relaxations with a learned potential, and not DFT (151 atoms): 7 s on one shared H100.", "r²SCAN relaxation and single point, in our DFT code, 2 runs (150 to 151 atoms): 115 to 125 s each on 8 vCPUs (AMD EPYC, Intel Xeon).", "single points in HSE06, DD-PBE0, HISS, with the search for lower states, in our DFT code (151 atoms): 37 s on one H100.", "HSE06 relaxation and single point, in our DFT code (151 atoms): 20 s on one H100.", "r²SCAN force constants by finite differences, in our DFT code, 2 runs (150 to 151 atoms): 145 to 372 s each on 8 vCPUs (AMD EPYC, Intel Xeon).", "the molecule F₂ in each method, with its modes, in our DFT code (2 atoms): 143 s on 8 vCPUs (AMD EPYC).", "rough r²SCAN relaxations of a search, in our DFT code (150 atoms): 28 s on 8 vCPUs (AMD EPYC).", "single points in HSE06, DD-PBE0, HISS, with the search for lower states, in our DFT code (150 atoms): 672 s on 16 vCPUs (Intel Xeon).", "HSE06 relaxation and single point, in our DFT code (150 atoms): 268 s on 16 vCPUs (AMD EPYC).", "single points in r²SCAN, HSE06, DD-PBE0, HISS, with the search for lower states, in our DFT code (150 atoms): 3,629 s on 16 vCPUs (AMD EPYC).", "single points in HSE06, with the search for lower states, in our DFT code (150 atoms): 1,256 s on 16 vCPUs (AMD EPYC)."]}